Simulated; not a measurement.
{"formula": "Y2RuB6", "space_group": "Pbam", "property": "orbital make-up of the electronic states", "method": {"name": "r²SCAN, with Löwdin's projections of the states", "program": "our DFT code", "known_error": "In our tests on 61 crystals, our DFT code and VASP agreed within 0.05 eV on a centre and 1 point on a share nine times in ten, but another choice of orbitals often changes a share by 10 to 60% of itself, and typically moves a centre by 0.1 eV, or by 0.3 for an early metal's d and 0.7 for a metal's p."}, "notes": ["Our DFT code projects the states on free atoms' orbitals, made orthogonal by Löwdin's method, and our own script averages over energy, so counts and shares are approximate.", "A shell's centre is the mean energy of the middle 80% of its filled states, over all its element's atoms, and its marks are the means around their 10% and 90% points. Its count includes its share of the bonds, so a formally empty shell has one too.", "Energies are from the Fermi level, and states are counted down to −12 eV, or −17 for Y 4d and B 2p. A shell may have gaps between its marks, so its centre is a mean and needn't be a level. Weight in a distant band can pull a mark far out, and the centre too.", "Densities of states are of both spins, and are converged to about 5%, except beside narrow peaks and in dips. Those at the Fermi level are averaged over about 0.1 eV, so beside a steep edge they take in its tail.", "The rest of the states lies in shells that aren't named, such as most elements' outer s, or in no orbital, as between the atoms. Most metals' empty p shells aren't projected on, so their neighbours' counts and shares take in part of that weight.", "The d shell of Y is wide enough to take in part of the neighbours' states, so its weight in the filled states and at the Fermi level can be too high."], "values": {"filled_shells": {"Y 4d": {"electrons_per_atom": 2.0, "centre_eV": -4.05, "lower_mark_eV": -9.5, "upper_mark_eV": -1.3}, "Ru 4d": {"electrons_per_atom": 7.0, "centre_eV": -3.38, "lower_mark_eV": -6.6, "upper_mark_eV": -1.6}, "B 2p": {"electrons_per_atom": 2.5, "centre_eV": -4.38, "lower_mark_eV": -9.0, "upper_mark_eV": -1.7}}, "states_at_the_fermi_level_per_eV_per_atom": 0.085, "mean_states_per_eV_per_atom_in_ranges_from_the_fermi_level": {"−1.5 to 0 eV": 0.17, "−0.3 to 0 eV": 0.05, "0 to 0.3 eV": 0.16, "0 to 1.5 eV": 0.27}, "shares_at_the_fermi_level_percent": {"Y 4d": 51, "B 2p": 25, "Ru 4d": 18, "the rest": 5}, "states_at_the_fermi_level_per_eV_per_atom_of_its_element": {"Y 4d": 0.2, "Ru 4d": 0.14, "B 2p": 0.032}}, "structure": {"cell": {"a": 9.147, "b": 11.514, "c": 3.66}, "sites": [["Y", "4g", 0.056, 0.1271, 0], ["Y", "4g", 0.177, 0.414, 0], ["Ru", "4g", 0.1379, 0.6788, 0], ["B", "4h", 0.0157, 0.2871, 0.5], ["B", "4h", 0.0539, 0.5676, 0.5], ["B", "4h", 0.112, 0.969, 0.5], ["B", "4h", 0.1324, 0.8142, 0.5], ["B", "4h", 0.2096, 0.2331, 0.5], ["B", "4h", 0.2471, 0.5802, 0.5]], "relaxed_in": "r²SCAN", "starting_structure": "a calculated one from the Materials Project"}, "ground_state": {"method": "r²SCAN", "program": "our DFT code", "energy_above_hull_meV_per_atom": 0, "magnetic_order": "none"}, "notes_on_the_results": {"notes": ["Within 1.5 eV of the Fermi level the density of states, per eV and atom and averaged over about 0.1 eV, is highest (0.40) at −1.40 eV. Within 1.5 eV of the Fermi level it is lowest (0.045) at −0.20 eV."]}, "run_times": {"this_property": ["Our DFT code, r²SCAN single point with density of states (36 atoms, 120 k-points, 756-point k-mesh for the density of states): 83 s on 16 vCPUs (AMD EPYC)."]}}